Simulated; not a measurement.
{"formula": "Ag3AlSe3", "space_group": "P2_1/c", "property": "band gap", "method": {"name": "HSE06, without phonons or spin–orbit coupling, but for the values that name the coupling", "program": "dft", "known_error": "In our tests on 80 compounds of Cu or Ag, HSE06 missed the measured gap by 0.35 eV on average, and was usually too narrow."}, "notes": ["Coordinates of k are in the reciprocal axes of the conventional cell."], "caution": "The crystal's structure or ground state is in some doubt; see the notes after the results.", "structure": {"cell": {"a": 6.989, "b": 13.207, "c": 9.906, "beta": 135.26}, "sites": [["Ag", "4e", 0.0217, 0.1722, 0.2798], ["Ag", "4e", 0.1247, 0.1515, 0.0421], ["Ag", "4e", 0.4404, 0.7154, 0.8464], ["Al", "4e", 0.0275, 0.074, 0.6431], ["Se", "4e", 0.1889, 0.5441, 0.7583], ["Se", "4e", 0.2818, 0.5767, 0.2031], ["Se", "4e", 0.3448, 0.2125, 0.8028]], "relaxed_in": "r²SCAN+rVV10", "starting_structure": "a calculated one from the Alexandria database"}, "values": {"band_gap_eV": 1.75, "gap_type": "indirect", "valence_top_at": "zone-boundary point k = (0.5, 0, −1)", "conduction_bottom_at": "Γ", "least_direct_gap_eV": 1.96, "least_direct_gap_at": "Γ", "band_gap_with_spin_orbit_eV": 1.74}, "ground_state": {"method": "r²SCAN+rVV10", "program": "dft", "energy_above_hull_meV_per_atom": 34, "band_gap_eV": 1.29, "magnetic_order": "none"}, "notes_on_the_results": {"notes": ["The gap with spin–orbit coupling is HSE06's, less the 0.01 eV that the coupling takes from the gap in r²SCAN on this structure.", "The remaining notes are on the crystal's structure and ground state.", "The crystal's relaxation moved far from the starting structure."]}, "run_times": {"this_property": ["HSE06 single point with band energies (28 atoms, 24 k-points, bands at 5 k-points): 70 s on 32 vCPUs (Intel Xeon).", "r²SCAN single point (28 atoms, 16 k-points): 45 s on 4 vCPUs (Intel Xeon).", "r²SCAN single point (28 atoms, 64 k-points): 17 s on 16 vCPUs (AMD EPYC).", "r²SCAN single point with band energies, 4 runs (28 atoms, 16 k-points): from 9 s (bands at 10 k-points) to 65 s (bands at 68 k-points) on 16 vCPUs, summing to 1.9 min.", "r²SCAN+SOC single point with band energies (28 atoms, 16 k-points, with a search for the band edges over many further k-points): 56 s on 16 vCPUs (Intel Xeon).", "Together these used 90 vCPU-minutes.", "Of these, the runs added for a study of the band edges with spin–orbit coupling (methods run: r²SCAN, r²SCAN+SOC) used 52 vCPU-minutes.", "A calculation may also rest on runs that weren't added for it."]}}